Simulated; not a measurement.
{"subject": "A step of wet etching: the Si–Si bond of Si(SiH₃)F₂–SiH₃, attacked in water by H₂O₂ with F⁻, as an oxidant, with 3 further water molecules", "context": "The cluster is a free molecule that stands for one site of silicon, with no lattice to hold it. The etchant is met in buffered HF with H₂O₂. Clusters and etchants are crossed systematically, so this needn't be a workable etch, and one step's rate isn't a film's etch rate.", "cluster_smiles": "F[Si:1](F)([SiH3])[SiH3:2]", "etchant_smiles": "[OH:3][OH:4].[F-]", "numbered_atoms": "1 is the centre, 2 leaves it, and 3 or an atom like it attacks, and parts from 4. Protons on N, O, S and halogens are free to move, so the names are of the starting forms.", "total_charge": -1, "method": {"search": "A learned potential (OrbMol-v2), with a correction for the solvent that we fitted to DFT, searched at random for the complexes, intermediates and saddles, with protons passing directly or by way of the other molecules. It kept only paths on which the named etchant breaks the named bond, though a water may bind the centre too, and which leave the cluster's other bonds whole. So an attack by another of the molecules, on another bond or on a capping group may be faster. Most of that search ran on a quicker network that we taught to copy the potential, which then refined the lowest. All structures are closed shells, so no path by way of radicals, or of the solid's own electrons and holes, was searched.", "structures_and_vibrations": "B3LYP-D4 in PySCF, in a C-PCM continuum of water with SMD's radii (but at least 2 Å for metals), then converged the lowest candidates, followed each saddle downhill to both its ends by relaxations in short steps, and gave the vibrations, by differences of its forces. Its basis is def2-SVP on H to F, and def2-TZVP on heavier atoms without the main groups' f functions, with diffuse functions on N, chalcogens and halogens. Every structure, vibration and energy here is from DFT or beyond. ", "energies": "Final energies are single points by PySCF, in the def2-TZVPD basis with density fitting, in SMD's continuum of water at 25 °C, with SMD18's radii for Br and I and at least 2 Å for each metal. Elements past Kr have def2's scalar-relativistic core potentials, and there is no other relativity, no spin–orbit coupling and no counterpoise correction. The second continuum is C-PCM, with 1.2 times the van der Waals radii (1.32 Å for H, and at least 2.4 Å for metals) and no surface tensions. The values in a vacuum are on the same structures. There most ions with two or more negative charges don't bind their last electrons, which only the basis holds in. CCSD(T) is a composite estimate of its basis limit in a vacuum, with ωB97M-V's solvation energy added: Hartree–Fock in quadruple zeta, MP2's correlation extrapolated from triple and quadruple zeta (both by PySCF), and Psi4's DLPNO-CCSD(T) less its local MP2 in triple zeta, with its normal cut-offs, but for a tight one on pairs and looser ones on triples. The bases are jun-cc-pV(n+d)Z for H, B to F and Al to Cl, cc-pwCVnZ for the d block, and aug-cc-pwCVnZ less its highest diffuse shell for the heavier p block, with core potentials from Cu on. The d block's outer cores and the heavier p block's d shells are correlated, and other cores are frozen. On 14 small reactions of ours, the local approximation was 0.014 eV (0.6% of their mean size) from canonical CCSD(T) on average, and at most 0.04 eV (3%), and bound every complex a little too weakly.", "charges_and_bond_orders": "Charges, Wiberg's bond orders (both in intrinsic atomic orbitals) and frontier levels are ωB97M-V's in SMD. Atoms are numbered by their lines in that point's own structure, and angles are in degrees.", "free_energies": "A free energy adds to each method's energy the zero-point and thermal terms of a rigid rotor and harmonic oscillator, with Grimme's free-rotor entropy for soft modes, at 1 mol/L. Each state is the lowest arrangement that was found for it, with no symmetry number or entropy of conformers, so values are for one bond. Changes of conformer and of hydrogen bonds, the moves of protons away from an intermediate's centre or within the reactants' and products' complexes, and a metal's uptake of water are all taken to be fast.", "barriers_and_rates": "The barrier is the largest rise in free energy along the path, from the separate reactants, their complex, or any intermediate that is reached before that rise's top. B3LYP-D4, with estimated thermal terms, judges which minima off the path are so reached. But where such a minimum seemed deep enough to raise the barrier, and its way in lay within about 30 kJ/mol of that top, ωB97M-V at 25 °C settles it for all methods. Every method's barrier is along the path that is lowest by ωB97M-V, which needn't be its own lowest. Rates are Eyring's, with no tunnelling or recrossing. The continuum is that of pure water at 25 °C at every temperature, which is a rough stand-in for a hot or concentrated bath, and its own entropy is counted in the energy. Bringing molecules together costs a gas's entropy here, so a barrier from the separate reactants probably grows too fast with temperature, by roughly 15 kJ/mol in 100 K, and these rates give no reliable activation energy."}, "known_errors": "These calculations missed their check against measurements, in every method. On 31 measured rates of molecules in water, ωB97M-V's barriers are 13 kJ/mol (17%) off on average, which is over a hundredfold in rate. It orders 49 of 53 clearly different pairs of molecules' rates rightly, but its differences are about as far off as the measured ones are large. Against 19 etch rates of Si, Ge and their compounds, each taken as one site's barrier, it's 27 kJ/mol (30%) off, and orders only 16 of 21 clear pairs rightly, so it doesn't predict selectivities. Its 22 activation energies are 30 kJ/mol (51%) too low on average. No molecule tested an oxidation, fluoride's attack on Si, or any bond of Si or Ge but Si–O, and nothing tested HfO₂, ZrO₂, a low-k film or any III–V compound but AlN. For Si–Si and Si–H bonds, ωB97M-V's barriers are 4 kJ/mol (5%) off on average against five etch rates of silicon, in baths with no oxidant. In our oxidations by peroxides, ωB97M-V is on average 14 kJ/mol (about 12% of the barrier) above CCSD(T) at 100 highest saddles whose O–O is over 1.7 Å, by up to 49, but on average level with it at 292 shorter ones. So a barrier with a long O–O is probably too high, and its choice between two mechanisms with unlike O–O lengths is unreliable. The products' complex is the lowest oxidised form that was found, which may lie further steps beyond the last saddle. In our own tests, three new searches in place of the one, with an earlier and less thorough way of following them up, moved 102 barriers by 4 kJ/mol (6%) on average, 13 of them by over 10, and by at most 26. Converging and vibrating the structures again in a triple-zeta basis on every atom moved 21 smaller cases' barriers by 1.2 kJ/mol (1.4%) on average, and by at most 4. The forces leave out the grid's response. Adding it, on a finer grid, moved 34 structures' free energies by 0.3 kJ/mol on average (0.4% of a typical barrier), and by at most 3.", "separate_reactants": {"about": "The zero of every level is the cluster alone at 1 mol/L, and the etchant together with its waters at 1 mol/L, each in the continuum. That leaves out the coming together of F⁻ and H₂O₂ from a dilute bath, whose free energy is −6 kJ/mol by ωB97M-V at 1 mol/L, from three waters round each. The etchant's waters are arranged as in a further search, for forms with fewer hydrogen bonds, whose softer vibrations lower the free energy. ", "cluster": {"centre": "Si2", "centre's_charge": 1.17, "centre's_neighbours": [{"atoms": "Si2–Si5", "group": "SiH₃, which leaves", "length_ang": 2.356, "bond_order": 0.94, "charge": 0.35}, {"atoms": "Si2–F1", "group": "F", "length_ang": 1.63, "bond_order": 0.62, "charge": -0.58, "hydrogen_bonds_accepted": 0, "angle_from_the_leaving_atom": 108}, {"atoms": "Si2–F3", "group": "F", "length_ang": 1.63, "bond_order": 0.62, "charge": -0.58, "hydrogen_bonds_accepted": 0, "angle_from_the_leaving_atom": 108}, {"atoms": "Si2–Si4", "group": "SiH₃", "length_ang": 2.356, "bond_order": 0.94, "charge": 0.35, "angle_from_the_leaving_atom": 120}], "highest_filled_eV": -9.652, "lowest_empty_eV": 0.825}, "etchant_with_its_waters": {"molecules": "H₂O₂ + F⁻ + 3 H₂O", "highest_filled_eV": -10.671, "imaginary_modes_counted_as_real_per_cm": ["10i"]}}, "mechanism": "oxidation in several steps", "lowest_path_found": [{"point": "the reactants' complex", "molecules": "Si₃H₆F₂ + H₂O₂ + F⁻ + 3 H₂O", "free_energy_at_25_C_kJ_per_mol": {"ωB97M-V": 34.1, "PBE0-D3(BJ)": 36.2, "r²SCAN-D4": 31.1, "LC-ωPBE-D3(BJ)": 39.7, "CCSD(T)": 42.2, "ωB97M-V in C-PCM": 29.9}, "energy_without_thermal_terms_by_ωB97M-V_kJ_per_mol": -42.9, "centre": "Si2", "centre's_charge": 1.15, "centre's_neighbours": [{"atoms": "Si2–Si5", "group": "SiH₃, which leaves", "length_ang": 2.353, "bond_order": 0.94, "charge": 0.36}, {"atoms": "Si2–F1", "group": "F", "length_ang": 1.637, "bond_order": 0.61, "charge": -0.58, "hydrogen_bonds_accepted": 1, "angle_from_the_leaving_atom": 110}, {"atoms": "Si2–F3", "group": "F", "length_ang": 1.644, "bond_order": 0.59, "charge": -0.6, "hydrogen_bonds_accepted": 0, "angle_from_the_leaving_atom": 106}, {"atoms": "Si2–Si4", "group": "SiH₃", "length_ang": 2.349, "bond_order": 0.94, "charge": 0.36, "angle_from_the_leaving_atom": 122}]}, {"point": "saddle 1", "what": "Between the two ends of its descents, Si2–O6 forms, H18 moves from O6 to O9 and H21 moves from O9 to F8.", "unstable_mode_per_cm": "494i", "that_mode_mostly_changes": ["O9–H18", "O6–H18"], "free_energy_at_25_C_kJ_per_mol": {"ωB97M-V": 35.3, "PBE0-D3(BJ)": 31.8, "r²SCAN-D4": 19.9, "LC-ωPBE-D3(BJ)": 37.4, "CCSD(T)": 48.1, "ωB97M-V in C-PCM": 30.1}, "energy_without_thermal_terms_by_ωB97M-V_kJ_per_mol": -32.5, "centre": "Si2", "centre's_charge": 1.15, "centre's_neighbours": [{"atoms": "Si2–Si5", "group": "SiH₃, which leaves", "length_ang": 2.36, "bond_order": 0.91, "charge": 0.32}, {"atoms": "Si2–F1", "group": "F", "length_ang": 1.717, "bond_order": 0.48, "charge": -0.65, "hydrogen_bonds_accepted": 0, "angle_from_the_leaving_atom": 91}, {"atoms": "Si2–F3", "group": "F", "length_ang": 1.66, "bond_order": 0.58, "charge": -0.59, "hydrogen_bonds_accepted": 1, "angle_from_the_leaving_atom": 118}, {"atoms": "Si2–Si4", "group": "SiH₃", "length_ang": 2.356, "bond_order": 0.92, "charge": 0.33, "angle_from_the_leaving_atom": 126}, {"atoms": "Si2–O6", "group": "OH(O)", "length_ang": 1.952, "bond_order": 0.39, "charge": -0.44, "hydrogen_bonds_accepted": 0, "angle_from_the_leaving_atom": 87}], "other_changing_bonds": [{"atoms": "O6–H18", "length_ang": 1.181, "bond_order": 0.45}, {"atoms": "F8–H21", "length_ang": 1.419, "bond_order": 0.21}, {"atoms": "O9–H18", "length_ang": 1.239, "bond_order": 0.39}, {"atoms": "O9–H21", "length_ang": 1.038, "bond_order": 0.63}], "other_imaginary_modes_counted_as_real_per_cm": ["7i"]}, {"point": "intermediate 1", "what": "an adduct", "molecules": "Si₃H₇O₂F₂⁻ + HF + 3 H₂O", "free_energy_at_25_C_kJ_per_mol": {"ωB97M-V": 21.0, "PBE0-D3(BJ)": 22.2, "r²SCAN-D4": 9.7, "LC-ωPBE-D3(BJ)": 29.0, "CCSD(T)": 31.1, "ωB97M-V in C-PCM": 13.1}, "energy_without_thermal_terms_by_ωB97M-V_kJ_per_mol": -56.2, "centre": "Si2", "centre's_charge": 1.17, "centre's_neighbours": [{"atoms": "Si2–Si5", "group": "SiH₃, which leaves", "length_ang": 2.366, "bond_order": 0.89, "charge": 0.3}, {"atoms": "Si2–F1", "group": "F", "length_ang": 1.747, "bond_order": 0.45, "charge": -0.66, "hydrogen_bonds_accepted": 0, "angle_from_the_leaving_atom": 88}, {"atoms": "Si2–F3", "group": "F", "length_ang": 1.683, "bond_order": 0.55, "charge": -0.59, "hydrogen_bonds_accepted": 1, "angle_from_the_leaving_atom": 118}, {"atoms": "Si2–Si4", "group": "SiH₃", "length_ang": 2.358, "bond_order": 0.91, "charge": 0.32, "angle_from_the_leaving_atom": 127}, {"atoms": "Si2–O6", "group": "O(O)", "length_ang": 1.813, "bond_order": 0.52, "charge": -0.55, "hydrogen_bonds_accepted": 1, "angle_from_the_leaving_atom": 87}], "imaginary_modes_counted_as_real_per_cm": ["23i"]}, {"point": "saddle 2", "what": "Between the two ends of its descents, Si5–O6 forms, Si2–Si5 breaks, O6–O7 breaks, H20 moves from O10 to O7, H21 moves from O9 to O10 and H23 moves from F8 to O9.", "unstable_mode_per_cm": "375i", "that_mode_mostly_changes": ["O6–O7", "Si5–O6"], "free_energy_at_25_C_kJ_per_mol": {"ωB97M-V": 54.4, "PBE0-D3(BJ)": 40.2, "r²SCAN-D4": 8.2, "LC-ωPBE-D3(BJ)": 76.6, "CCSD(T)": 53.0, "ωB97M-V in C-PCM": 47.1}, "energy_without_thermal_terms_by_ωB97M-V_kJ_per_mol": -20.9, "centre": "Si2", "centre's_charge": 1.35, "centre's_neighbours": [{"atoms": "Si2–Si5", "group": "SiH₃, which leaves", "length_ang": 2.48, "bond_order": 0.65, "charge": 0.24}, {"atoms": "Si2–F1", "group": "F", "length_ang": 1.683, "bond_order": 0.51, "charge": -0.63, "hydrogen_bonds_accepted": 0, "angle_from_the_leaving_atom": 168}, {"atoms": "Si2–F3", "group": "F", "length_ang": 1.665, "bond_order": 0.55, "charge": -0.61, "hydrogen_bonds_accepted": 0, "angle_from_the_leaving_atom": 91}, {"atoms": "Si2–Si4", "group": "SiH₃", "length_ang": 2.363, "bond_order": 0.87, "charge": 0.25, "angle_from_the_leaving_atom": 94}, {"atoms": "Si2–O6", "group": "O(O)", "length_ang": 1.689, "bond_order": 0.69, "charge": -0.59, "hydrogen_bonds_accepted": 0, "angle_from_the_leaving_atom": 72}], "other_changing_bonds": [{"atoms": "Si5–O6", "length_ang": 2.535, "bond_order": 0.15}, {"atoms": "O6–O7", "length_ang": 1.616, "bond_order": 0.8}, {"atoms": "F8–H23", "length_ang": 1.035, "bond_order": 0.52}, {"atoms": "O9–H23", "length_ang": 1.365, "bond_order": 0.29}]}, {"point": "the products' complex", "molecules": "Si₃H₆OF₃⁻ + 4 H₂O", "free_energy_at_25_C_kJ_per_mol": {"ωB97M-V": -549.6, "PBE0-D3(BJ)": -517.0, "r²SCAN-D4": -541.0, "LC-ωPBE-D3(BJ)": -527.2, "CCSD(T)": -551.5, "ωB97M-V in C-PCM": -557.2}, "energy_without_thermal_terms_by_ωB97M-V_kJ_per_mol": -641.6, "centre": "Si2", "centre's_charge": 1.62, "centre's_neighbours": [{"atoms": "Si2–Si5", "group": "SiH₃(O), which leaves", "length_ang": 3.037, "bond_order": 0, "charge": 1.01}, {"atoms": "Si2–F1", "group": "F", "length_ang": 1.659, "bond_order": 0.58, "charge": -0.58, "hydrogen_bonds_accepted": 1}, {"atoms": "Si2–F3", "group": "F", "length_ang": 1.728, "bond_order": 0.47, "charge": -0.65, "hydrogen_bonds_accepted": 0}, {"atoms": "Si2–Si4", "group": "SiH₃", "length_ang": 2.346, "bond_order": 0.89, "charge": 0.29}, {"atoms": "Si2–O7", "group": "O(Si)", "length_ang": 1.674, "bond_order": 0.68, "charge": -1.0, "hydrogen_bonds_accepted": 1}, {"atoms": "Si2–F8", "group": "F", "length_ang": 1.742, "bond_order": 0.46, "charge": -0.62, "hydrogen_bonds_accepted": 1}]}], "barrier": {"at_25_C_kJ_per_mol": {"ωB97M-V": 54.5, "PBE0-D3(BJ)": 40.2, "r²SCAN-D4": 31.1, "LC-ωPBE-D3(BJ)": 76.6, "CCSD(T)": 53.0, "ωB97M-V in C-PCM": 49.9}, "range_over_the_methods_kJ_per_mol": 45.5, "that_range_as_percent_of_ωB97M-V's_barrier": 84, "by_ωB97M-V_it_runs": "from intermediate 2, a side well that is reached more easily than that top, to saddle 2", "its_parts_by_ωB97M-V_kJ_per_mol": {"energy_in_a_vacuum": 78.1, "the_continuum": -14.3, "zero_point_energy": -11.7, "thermal_enthalpy": -2.2, "minus_T_times_entropy": 4.5}, "the_same_rise_by_the_structures'_B3LYP-D4_kJ_per_mol": 32.5}, "rates": [{"celsius": 25, "barrier_by_ωB97M-V_kJ_per_mol": 54.5, "log10_of_the_rate_per_second_with_1_mol_per_L_of_etchant_with_its_parts_together": {"ωB97M-V": 3.2, "PBE0-D3(BJ)": 5.7, "r²SCAN-D4": 7.3, "LC-ωPBE-D3(BJ)": -0.6, "CCSD(T)": 3.5, "ωB97M-V in C-PCM": 4.0}}, {"celsius": 80, "barrier_by_ωB97M-V_kJ_per_mol": 67.7, "log10_of_the_rate_per_second_with_1_mol_per_L_of_etchant_with_its_parts_together": {"ωB97M-V": 2.9, "PBE0-D3(BJ)": 5.0, "r²SCAN-D4": 6.5, "LC-ωPBE-D3(BJ)": -0.4, "CCSD(T)": 3.1, "ωB97M-V in C-PCM": 3.9}}], "other_minima": [{"point": "intermediate 2", "what": "an adduct", "molecules": "Si₃H₆F₃⁻ + H₂O₂ + 3 H₂O", "free_energy_at_25_C_kJ_per_mol": {"ωB97M-V": -0.1, "PBE0-D3(BJ)": 6.1, "r²SCAN-D4": -1.8, "LC-ωPBE-D3(BJ)": 10.4, "CCSD(T)": 9.5, "ωB97M-V in C-PCM": -2.8}, "energy_without_thermal_terms_by_ωB97M-V_kJ_per_mol": -84.7, "centre": "Si2", "centre's_charge": 1.2, "centre's_neighbours": [{"atoms": "Si2–Si5", "group": "SiH₃, which leaves", "length_ang": 2.353, "bond_order": 0.92, "charge": 0.32}, {"atoms": "Si2–F1", "group": "F", "length_ang": 1.731, "bond_order": 0.47, "charge": -0.66, "hydrogen_bonds_accepted": 0, "angle_from_the_leaving_atom": 94}, {"atoms": "Si2–F3", "group": "F", "length_ang": 1.67, "bond_order": 0.57, "charge": -0.58, "hydrogen_bonds_accepted": 1, "angle_from_the_leaving_atom": 116}, {"atoms": "Si2–Si4", "group": "SiH₃", "length_ang": 2.354, "bond_order": 0.92, "charge": 0.31, "angle_from_the_leaving_atom": 127}, {"atoms": "Si2–F8", "group": "F", "length_ang": 1.827, "bond_order": 0.39, "charge": -0.62, "hydrogen_bonds_accepted": 2, "angle_from_the_leaving_atom": 87}]}], "ways_into_side_wells": [{"from": "the reactants' complex", "to": "intermediate 2", "point": "held point 1", "what": "No lower saddle was found for this part, in which Si2–F8 forms. In its place this is the structure relaxed with Si2–F8 held apart, from which DFT falls to the bonded side when it's let go.", "force_left_on_that_bond_eV_per_ang": 0.1, "free_energy_at_25_C_kJ_per_mol": {"ωB97M-V": 42.3, "PBE0-D3(BJ)": 41.3, "r²SCAN-D4": 38.0, "LC-ωPBE-D3(BJ)": 45.1, "CCSD(T)": 46.0, "ωB97M-V in C-PCM": 43.9}, "energy_without_thermal_terms_by_ωB97M-V_kJ_per_mol": -30.8, "centre": "Si2", "centre's_charge": 1.16, "centre's_neighbours": [{"atoms": "Si2–Si5", "group": "SiH₃, which leaves", "length_ang": 2.357, "bond_order": 0.94, "charge": 0.35}, {"atoms": "Si2–F1", "group": "F", "length_ang": 1.636, "bond_order": 0.61, "charge": -0.58, "hydrogen_bonds_accepted": 0, "angle_from_the_leaving_atom": 107}, {"atoms": "Si2–F3", "group": "F", "length_ang": 1.632, "bond_order": 0.62, "charge": -0.58, "hydrogen_bonds_accepted": 0, "angle_from_the_leaving_atom": 107}, {"atoms": "Si2–Si4", "group": "SiH₃", "length_ang": 2.362, "bond_order": 0.94, "charge": 0.36, "angle_from_the_leaving_atom": 123}, {"atoms": "Si2–F8", "group": "F", "length_ang": 3.677, "bond_order": 0, "charge": -0.67, "hydrogen_bonds_accepted": 3, "angle_from_the_leaving_atom": 77}]}], "net_reaction": {"about": "That bond's reaction with the neutral reagent, between separate molecules in the continuum with no explicit water, each at 1 mol/L but for water, which is pure. The path's own products may differ from these, as by taking up water. Against eight measured equilibria, ωB97M-V's net reactions are 28 kJ/mol (109%) too favourable for the four in which HF replaces a borate's OH, and 6 (47%) off on average for the rest.", "smiles": "F[Si](F)([SiH3])[SiH3] + OO >> F[Si](F)([SiH3])O[SiH3] + O", "free_energy_at_25_C_kJ_per_mol": {"ωB97M-V": -549.8, "PBE0-D3(BJ)": -523.6, "r²SCAN-D4": -539.0, "LC-ωPBE-D3(BJ)": -538.9, "CCSD(T)": -560.7, "ωB97M-V in C-PCM": -552.3}, "energy_without_thermal_terms_by_ωB97M-V_kJ_per_mol": -565.6}, "other_saddles_or_held_points": {"about": "These are the structures' own B3LYP-D4 energies, with no thermal terms, above the reactants' complex. None is on the paths above.", "list": [{"between": ["intermediate 1", "an adduct"], "is_a_saddle": true, "energy_kJ_per_mol": 5.1, "changing_bonds_ang": ["Si–O 1.95", "O–H 1.16", "F–H 1.43", "O–H 1.26", "O–H 1.03"]}]}, "starts_in_the_search": 8382, "series": ["Si–SiH₃, with F or SiH₃ on the centre, in which what changes is the number of SiH₃ groups on the centre", "Si(SiH₃)–SiH₃, with H or F on the centre, in which what changes is the number of F groups on the centre", "Si(SiH₃)–SiH₃, with OH or F on the centre, in which what changes is the number of F groups on the centre", "MF₂ with two M′H₃ groups, one of which leaves, in which what changes is the elements M and M′", "Si(SiH₃)F₂–SiH₃ with each etchant"], "structures_ang": {"the separate cluster": ["F 0.910 0.989 1.767", "Si 0.670 0.075 0.439", "F 2.112 -0.649 0.212", "Si 0.292 1.518 -1.384", "Si -0.909 -1.588 0.980", "H 1.452 2.432 -1.536", "H -0.944 2.298 -1.127", "H 0.124 0.700 -2.611", "H -2.196 -0.929 1.316", "H -0.420 -2.374 2.141", "H -1.090 -2.474 -0.197"], "the reactants' complex": ["F -1.104 -0.457 -2.335", "Si 0.501 -0.142 -2.258", "F 1.008 -0.898 -3.627", "Si 1.469 -1.312 -0.466", "Si 0.890 2.151 -2.615", "O -0.473 0.996 -0.029", "O 0.032 2.041 0.821", "F -2.330 -0.051 1.289", "O -0.882 -1.074 3.164", "O -2.850 -1.951 -0.451", "O 1.147 0.706 2.871", "H 2.330 -2.407 -0.991", "H 2.321 -0.385 0.318", "H 0.422 -1.903 0.400", "H 1.476 2.350 -3.967", "H 1.853 2.651 -1.603", "H -0.380 2.910 -2.522", "H -2.680 -1.246 0.227", "H 0.508 1.542 1.545", "H -0.633 -1.964 2.875", "H -1.475 -0.720 2.439", "H -2.327 -1.662 -1.214", "H -1.248 0.595 0.499", "H 1.957 0.239 2.617", "H 0.468 -0.006 3.013"], "saddle 1": ["F 0.444 -0.983 3.541", "Si -0.174 -0.561 1.995", "F 1.307 -0.824 1.293", "Si -1.675 -2.376 1.919", "Si -0.675 1.621 2.742", "O -0.831 0.006 0.246", "O -0.981 -1.051 -0.729", "F 1.818 1.080 -2.460", "O -0.076 1.863 -1.107", "O 1.536 -1.332 -1.539", "O 1.296 1.110 -5.036", "H -2.015 -2.788 3.309", "H -1.066 -3.562 1.257", "H -2.951 -2.055 1.229", "H -1.062 2.587 1.680", "H 0.495 2.181 3.473", "H -1.806 1.528 3.706", "H -0.441 0.932 -0.375", "H -0.040 -1.196 -1.060", "H 0.202 2.617 -0.562", "H 0.743 1.571 -1.674", "H 1.924 -1.308 -0.649", "H 1.716 -0.425 -1.914", "H 0.824 0.286 -5.222", "H 1.485 1.080 -4.062"], "intermediate 1": ["F 0.742 -0.191 3.057", "Si -0.097 -0.436 1.545", "F 1.369 -0.221 0.745", "Si -0.581 -2.680 2.079", "Si -1.395 1.477 2.051", "O -0.975 -0.506 -0.040", "O -0.654 -1.708 -0.804", "F -0.128 0.679 -3.869", "O -0.672 1.560 -1.732", "O 1.408 -1.124 -2.484", "O 1.707 2.206 -0.598", "H 0.506 -3.605 1.646", "H -1.851 -3.174 1.480", "H -0.709 -2.860 3.555", "H -2.396 1.894 1.033", "H -0.500 2.644 2.298", "H -2.139 1.235 3.321", "H -0.867 0.786 -1.131", "H 0.135 -1.440 -1.348", "H 0.187 1.911 -1.376", "H -0.396 1.087 -2.924", "H 2.117 -0.607 -2.071", "H 0.961 -0.495 -3.091", "H 1.777 1.356 -0.123", "H 2.452 2.211 -1.218"], "saddle 2": ["F 1.268 -2.234 1.447", "Si 0.570 -1.923 -0.052", "F 0.357 -3.550 -0.335", "Si 2.528 -1.054 -1.051", "Si -0.884 -1.352 -1.978", "O -0.713 -0.990 0.526", "O -0.712 -0.540 2.078", "F -1.915 2.801 -0.121", "O 0.437 2.414 -0.398", "O 1.231 1.300 1.868", "O -2.874 1.135 1.833", "H 3.023 -2.004 -2.088", "H 3.664 -0.774 -0.126", "H 2.206 0.217 -1.761", "H -0.302 -1.960 -3.221", "H -0.972 0.110 -2.269", "H -2.287 -1.861 -1.916", "H 0.589 1.791 -1.127", "H -1.519 0.036 2.022", "H 0.556 0.581 2.013", "H 0.799 1.968 0.427", "H 2.094 0.861 1.884", "H -0.904 2.622 -0.249", "H -2.594 1.740 1.113", "H -3.646 0.667 1.480"], "the products' complex": ["F 0.737 -0.055 -1.910", "Si -0.812 -0.254 -1.352", "F -1.245 1.224 -2.135", "Si -2.444 -1.468 -2.522", "Si -1.672 1.886 0.623", "O 1.881 1.673 2.007", "O -1.065 0.412 0.163", "F -0.306 -1.759 -0.637", "O 2.098 -2.106 0.701", "O 0.384 -0.607 2.379", "O 2.999 0.407 -0.199", "H -3.372 -0.630 -3.330", "H -3.271 -2.266 -1.574", "H -1.796 -2.436 -3.451", "H -1.729 1.860 2.103", "H -0.794 2.999 0.192", "H -3.039 2.088 0.087", "H 2.501 1.825 2.736", "H -0.210 -0.381 1.632", "H 2.548 -1.282 0.403", "H 1.294 -2.132 0.146", "H 1.351 0.880 2.274", "H 1.030 -1.224 1.967", "H 2.287 0.416 -0.862", "H 2.643 0.929 0.559"], "intermediate 2": ["F 1.899 -2.707 -0.722", "Si 0.746 -1.639 0.001", "F 0.777 -0.673 -1.360", "Si 2.297 -1.090 1.685", "Si -0.961 -3.254 0.102", "O -1.675 3.105 -0.727", "O -0.896 3.209 -1.937", "F -0.474 -0.469 0.694", "O -2.539 0.575 -0.755", "O 1.440 2.087 -1.108", "O 0.085 2.185 1.345", "H 2.716 -2.324 2.407", "H 3.526 -0.509 1.072", "H 1.800 -0.124 2.701", "H -1.370 -3.472 1.519", "H -2.171 -2.783 -0.631", "H -0.580 -4.579 -0.460", "H -2.062 2.184 -0.790", "H 1.186 2.140 -0.158", "H -2.529 0.171 -1.636", "H -1.810 0.135 -0.265", "H 1.320 1.144 -1.322", "H -0.016 2.817 -1.673", "H -0.141 1.238 1.248", "H -0.568 2.636 0.770"], "held point 1": ["F -0.284 -0.342 -3.470", "Si 0.051 0.964 -2.544", "F -0.114 2.205 -3.590", "Si -1.661 1.168 -0.929", "Si 2.335 0.857 -1.970", "O -1.620 -2.023 2.117", "O -2.295 -0.800 2.488", "F 0.057 -1.289 0.362", "O 0.202 -2.859 -1.715", "O 1.344 0.484 1.709", "O -0.333 0.457 3.852", "H -2.585 2.229 -1.413", "H -1.090 1.588 0.370", "H -2.407 -0.104 -0.809", "H 3.136 1.004 -3.213", "H 2.646 1.972 -1.042", "H 2.639 -0.442 -1.325", "H -0.983 -1.727 1.389", "H -1.616 -0.341 3.057", "H 0.147 -2.242 -0.935", "H -0.030 -2.311 -2.479", "H 0.863 -0.182 1.134", "H 1.190 1.341 1.286", "H 0.065 -0.089 4.547", "H 0.341 0.482 3.121"]}, "run_times": ["search by a learned potential (OrbMol-v2) plus a model of solvation (25 atoms): 740 s on 32 vCPUs (Intel Xeon).", "convergence of saddles, with the descents to their ends, by B3LYP-D4 in C-PCM water, in PySCF, 3 runs (25 atoms): 698 to 1,182 s each on 8 vCPUs (AMD EPYC).", "relaxation of the lowest candidates by B3LYP-D4 in C-PCM water, in PySCF, 4 runs (25 atoms): 321 to 470 s each on 8 vCPUs (AMD EPYC, Intel Xeon).", "vibrations by B3LYP-D4 in C-PCM water, in PySCF, 7 runs (25 atoms): 658 to 1,022 s each on 16 vCPUs (AMD EPYC, Intel Xeon).", "def2-TZVPD single points in PySCF, in four functionals in SMD water, and in ωB97M-V also in C-PCM and a vacuum, 12 runs (3 to 25 atoms): 18 to 1,046 s each on 4 vCPUs (AMD EPYC, Intel Xeon).", "search by a learned potential (OrbMol-v2) plus a model of solvation, 4 runs (11 to 14 atoms): 17 to 355 s each on 16 vCPUs (AMD EPYC, Intel Xeon).", "relaxation of the lowest candidates by B3LYP-D4 in C-PCM water, in PySCF, 5 runs (3 to 14 atoms): 17 to 227 s each on 4 vCPUs (AMD EPYC).", "vibrations by B3LYP-D4 in C-PCM water, in PySCF, 5 runs (3 to 14 atoms): 7 to 282 s each on 4 vCPUs (AMD EPYC).", "search by a learned potential (OrbMol-v2) plus a model of solvation, 2 runs (3 to 4 atoms): 10 to 60 s each on 4 vCPUs (AMD EPYC)."]}